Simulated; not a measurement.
{"formula": "CsLiTe2", "space_group": "I-42d", "property": "Bader charges", "method": {"name": "r²SCAN+rVV10, with Bader's analysis of the density", "program": "our DFT code", "known_error": "In our tests on over 100 crystals, our DFT code's and VASP's mean charges of an element differed by 0.01 e in the median, and by about 0.3 e at most, in perchlorates, where our DFT code's match a calculation with all the electrons."}, "notes": ["A Bader charge is not an oxidation state: in a salt it's usually smaller, and in an alloy it also counts how the atoms share the space.", "Our own script averages the atoms' charges, and gives any maximum of the density on a bond between two like atoms of a non-metal or metalloid to those atoms.", "Electrons between the atoms, as in an electride, count as an atom's unless the density has a maximum there.", "The values leave out spin–orbit coupling."], "caution": "The crystal's structure or ground state is in some doubt; see the notes after the results.", "values": {"mean_charges_e": {"Cs": 0.78, "Li": 0.87, "Te": -0.83}, "mean_basin_volumes_Å3": {"Cs": 42.7, "Li": 4.2, "Te": 54.1}}, "structure": {"cell": {"a": 5.972, "c": 18.101}, "sites": [["Cs", "4a", 0, 0, 0], ["Li", "4b", 0, 0, 0.5], ["Te", "8d", 0.4481, 0.25, 0.125]], "relaxed_in": "r²SCAN+rVV10", "starting_structure": "a calculated one from the Alexandria database"}, "ground_state": {"method": "r²SCAN+rVV10", "program": "our DFT code", "energy_above_hull_meV_per_atom": 72, "magnetic_order": "none"}, "notes_on_the_results": {"notes": ["The basins leave out 4% of the cell, where the density is under 0.001 electrons per bohr³.", "The remaining notes are on the crystal's structure and ground state.", "The ground state's bands, in r²SCAN+rVV10, touch or overlap only slightly, and that functional can close a real gap."]}, "run_times": {"this_property": ["Our DFT code, r²SCAN+rVV10 single point with Bader charges (8 atoms, 147 k-points): 65 s on 4 vCPUs (Intel Xeon)."]}}